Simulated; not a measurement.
{"formula": "Ba", "space_group": "Im-3m", "property": "relaxed structure and ground state", "method": {"name": "revPBE+D3", "program": "dft", "in_general": "The crystal is relaxed with density functional theory in a plane-wave PAW code, using revPBE+D3, with spin. That is revPBE, a GGA functional, with the D3(BJ) correction for dispersion forces. DFT starts from a learned potential's guess (PET-MAD or PET-OMat) where that lies near the starting structure, and from the starting structure too where the guess goes far. A few collinear magnetic orders are tried wherever a moment survives, and the relaxation keeps the starting symmetry unless such an order lowers it. All this is at 0 K, for perfectly ordered crystals, without zero-point energy, spin–orbit coupling or a Hubbard U."}, "structure": {"cell": {"a": 4.954}, "sites": [["Ba", "2a", 0, 0, 0]], "relaxed_in": "revPBE+D3", "starting_structure": "a measured one from the Crystallography Open Database", "before_relaxation": {"space_group": "Im-3m", "cell": {"a": 5.025}, "sites": [["Ba", "2a", 0, 0, 0]]}}, "values": {"volume_Å3_per_atom": 60.79, "density_g_per_cm3": 3.75, "formation_energy_eV_per_atom": 0.0, "band_gap_eV": 0.0, "magnetic_order": "none"}, "measured": ["Measured at 300 K: a = 5.025 Å (Wyckoff, Crystal Structures, volume 1, 1963; COD 9008529). The relaxed volume is 4.2% smaller."], "notes_on_the_results": {"notes": ["Relaxed Ba: space group Im-3m, 1 atom in the primitive cell, 60.79 Å³ per atom, 3.75 g/cm³", "Neighbours: Ba has 14 Ba (8 at 4.29 and 6 at 4.95 Å).", "Formation energy: 0.000 eV per atom, from bcc Ba (space group Im-3m).", "Magnetism: no moments survive from a start with parallel spins.", "Band gap (revPBE+D3): none, so it is a metal. The density of states at the Fermi level, averaged over about 0.1 eV, is 1.21 per eV per atom."]}, "run_times": {"this_calculation": ["revPBE+D3 single point (1 atom, 6×6×6 k-mesh, spin-polarised): 1 s on 4 vCPUs (AMD EPYC).", "revPBE+D3 relaxation, 2 runs (1 atom): 5 s (12×12×12 k-mesh, 5 steps) and 5 s (16×16×16 k-mesh, 4 steps) on 4 vCPUs (AMD EPYC).", "revPBE+D3 single point with band energies (1 atom, 9×9×9 k-mesh, bands at 132 k-points): 1 s on 4 vCPUs (AMD EPYC).", "s-dftd3, D3 dispersion energies at several volumes (1 atom): 2 s on 4 vCPUs (AMD EPYC).", "Together these used 56 vCPU-seconds."]}}